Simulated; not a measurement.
{"step": "H2* → 2 H*", "covered_by": "chd*, 4 in the cell, or 2.5 a nm²", "abbreviations": {"chd": "1,3-cyclohexadiene, C6H8"}, "face": "Ru(0001)", "about": "Part of a network of reactions for the thermal atomic layer deposition of Ru on itself. The slab was cut from the crystal at rev-vdW-DF2's lattice (a = 2.711, c = 4.276 Å), and is 6.4 Å thick, with its lowest 50% of atoms held. In rev-vdW-DF2's tests of this slab with Cl, CO and an adatom, a finer k-mesh than the energies' moved an energy of adsorption by up to 0.01 eV (0.5%), a wider cell (where the site was the same) by 0.01 eV (0.6%), and more held layers by 0.07 eV (3.3%), where the percentages are of those energies' mean size.", "method": "Plane-wave PAW DFT in our DFT code. rev-vdW-DF2 made the structures and vibrations, from starts that learned potentials proposed, and r²SCAN+rVV10, optB88-vdW and RPBE are single points on those structures. optB88-vdW is close kin to rev-vdW-DF2, so their agreement shows little. RPBE has no dispersion, so it binds large fragments too weakly, to the slab and to each other. A star marks what is adsorbed. Energies are electronic, with no zero-point energy unless they say so. PET-MAD ran with D3 dispersion. The slab is Ru100, with its lowest 50 atoms held, in a cell of 1.59 nm² by 25 Å, with a dipole correction. Its k-mesh is 2×2 shifted for structures and 3×3 shifted for energies, which are extrapolated from a Gaussian smearing of 0.2 eV. Each energy had a search for lower electronic states. rev-vdW-DF2's also tested for a magnet, and the other methods have spin only where it found one. In a bond or a structure the slab's atoms are marked (s) and the layer's (l), and z is from the slab's highest atom under the layer alone. Atoms count as bonded within 1.22 times the sum of their covalent radii plus 0.1 Å, and hollows of different stacking aren't told apart. Wavenumbers are with the slab held still, so by the reduced mass the stretch of a bond to one of its atoms is too low, by up to about half where that atom is much the lighter. The layer is held still too, so the stretch of a heavy atom's bond to one of its light atoms can be several times too low. The layer's copies are spectators, and whatever the equation names is added to them. Every structure has that same count, which stay whole on the slab but are arranged anew, and its energy is taken against the layer alone, as its own search arranged it, which needn't be the lowest way. What is added can squeeze the spectators into the rest of a small cell, which can cost more than on a wide face at this coverage. Only a metal atom that is added, bare or in a complex, may bond to spectators, and not if one of its ligands is their like. Any other bond to one counts as another species, and so as another step. Whether such a layer would form, or last at a process's temperature, isn't tested here. Each reactant and product is at its lowest found, in a cell of its own with the whole layer. But H2* was sought by landing the free molecule, so a lower form may lie behind a barrier. A path may pass through such a form, and the values still count from the given one.", "the_layer_alone_in_rev-vdW-DF2": {"copies_by_their_bonds": {"C to 1 Ru (×4)": 3, "C to 1 Ru (×3); C to 2 Ru; H to 1 Ru": 1}}, "search": "The learned potential PET-MAD began 18 scans and 40 guesses with the bonds half made, tried tops in 96 further arrangements of the spectators, and refined the lowest. DFT tried 3 of its lowest paths, and a lower one may exist. Moves between sites, of the spectators too, are taken to be faster than the step.", "known_errors": ["Against 15 barriers of small molecules on Ru, Rh, Ir and NiAl, derived from measurements (three are those of functionals that match molecular beams, one of them RPBE), the mean absolute error was 0.41 eV (46% of the mean size) in rev-vdW-DF2, 0.50 (55%) in r²SCAN+rVV10, 0.35 (39%) in optB88-vdW and 0.16 (18%) in RPBE. On average rev-vdW-DF2 put the 7 from the gas 0.56 eV (77%) too low, the 5 splittings on the surface 0.29 eV (31%) too low and the 3 recombinations 0.28 eV (22%) too high. In rev-vdW-DF2, 29 differences between them of over 0.2 eV (0.87 on average) were 58% off, and 86% had the right sign. So rev-vdW-DF2 missed our pass mark (0.2 eV and 25%, with differences under 50% off and 85% right in sign). RPBE met it. Trends between faces are barely tested. No measured case had a halogen, a precursor or a large ligand, or was on Mo or a silicide.", "That check is of clean faces. Among spectators only two values were checked, water's binding among O on Ru and CO's barrier to burning among O on Rh (with 0.44 of a layer, against the measured 0.5), and the mean absolute error was 0.18 eV (20% of the mean size) in rev-vdW-DF2, 0.33 (37%) in r²SCAN+rVV10, 0.18 (21%) in optB88-vdW and 0.27 (30%) in RPBE. These are too few for a pass.", "A lower arrangement may exist. A fragment that is no step's reactant has seldom had such a start.", "Of 161 random states and tops on covered faces, a search twice as long from another seed found one lower by over 0.1 eV for 29 (18%), by 1.12 eV at most, and only a higher one for 25. It found one for 1 of the 2 that had none.", "In 14 random cases with no spin in the narrower cells, VASP's r²SCAN+rVV10 gave the saddles' heights over their two ends within 0.008 eV of this program's on average (1.0% of their mean size), and 0.04 eV at worst."], "outcome": "The top is a saddle that was converged on DFT's forces, with a negative curvature along its mode. DFT relaxations from its two sides gave the structures before and after it. Those could stop at 0.05 eV/Å, so either may be a shelf and no true minimum.", "top_above_the_reactants_eV": {"covered": {"rev-vdW-DF2": 0.0, "r²SCAN+rVV10": 0.0, "optB88-vdW": 0.02, "RPBE": 0.02, "range": "0.02 eV, of values near zero (0.02 eV without RPBE)"}, "clean": {"rev-vdW-DF2": 0.04, "r²SCAN+rVV10": 0.02, "optB88-vdW": 0.05, "RPBE": 0.04}}, "top_above_the_free_molecule_eV": {"covered": {"rev-vdW-DF2": -0.27, "r²SCAN+rVV10": -0.42, "optB88-vdW": -0.17, "RPBE": 0.02, "range": "0.44 eV, 200% of their mean size (0.25 eV without RPBE)", "signs": "too near zero to tell"}, "clean": {"rev-vdW-DF2": -0.49, "r²SCAN+rVV10": -0.67, "optB88-vdW": -0.39, "RPBE": -0.25}}, "top_above_the_products_eV": {"covered": {"rev-vdW-DF2": 0.74, "r²SCAN+rVV10": 0.77, "optB88-vdW": 0.72, "RPBE": 0.67, "range": "0.10 eV, 14% of their mean size (0.05 eV without RPBE)"}, "clean": {"rev-vdW-DF2": 0.75, "r²SCAN+rVV10": 0.79, "optB88-vdW": 0.72, "RPBE": 0.7}}, "reaction_energy_eV": {"covered": {"rev-vdW-DF2": -0.73, "r²SCAN+rVV10": -0.77, "optB88-vdW": -0.7, "RPBE": -0.65, "range": "0.12 eV, 17% of their mean size (0.07 eV without RPBE)", "signs": "agree"}, "clean": {"rev-vdW-DF2": -0.71, "r²SCAN+rVV10": -0.77, "optB88-vdW": -0.67, "RPBE": -0.66}}, "rise_of_the_top_from_the_clean_face_eV": {"rev-vdW-DF2": 0.22, "r²SCAN+rVV10": 0.25, "optB88-vdW": 0.22, "RPBE": 0.27, "range": "0.05 eV, 21% of their mean size (0.03 eV without RPBE)", "signs": "agree"}, "entrance": {"about": "A rough estimate of what it costs to get through the layer. PET-MAD pressed the molecule through the layer onto the slab and lifted it off in several ways, and DFT relaxed only the highest point of the lowest one or two, with the height of its centre held and springs that keep its bonds from stretching far, which can raise it. A point whose layer then moved by over 0.8 Å is passed over, so the easiest way in may be lower. It lay 2.5 Å from the slab. That is no saddle, it includes any rearranging of the layer, and the factor has no entropy. The layer moved by up to 0.4 Å in that relaxation, so a point further in may lie higher.", "above_the_free_molecule_eV": {"rev-vdW-DF2": 0.14, "r²SCAN+rVV10": 0.09, "optB88-vdW": 0.14, "RPBE": 0.47, "range": "0.38 eV, 181% of their mean size (0.05 eV without RPBE)", "signs": "agree"}, "°C": [200, 300, 400], "log10_Boltzmann_factor": {"rev-vdW-DF2": [-1.5, -1.3, -1.1], "r²SCAN+rVV10": [-1.0, -0.8, -0.7], "optB88-vdW": [-1.5, -1.2, -1.0], "RPBE": [-5.0, -4.1, -3.5], "range": [4.0, 3.3, 2.8], "range_without_RPBE": [0.5, 0.5, 0.4]}}, "rates": {"about": "By transition-state theory, at kT/h over the highest in free energy of the top and the two sides, with no tunnelling, diffusion or count of equivalent paths. Where two fragments meet, a constant is per site, and is to be multiplied by both coverages. The adsorbate's atoms vibrate harmonically on a rigid slab, with imaginary modes and those under 50 cm⁻¹ raised to that, which understates the entropy of what is loosely bound. They leave out the layer's own vibrations and the entropy of its arrangements.", "°C": [200, 300, 400], "forward": "In every method its free energy only falls, so it's at the theory's ceiling of kT/h, about 1e13 per s.", "backward": {"rev-vdW-DF2_zero_point_change_to_the_top_eV": -0.04, "rev-vdW-DF2_prefactor_over_the_top_at_300_°C_per_s": "2.9e+13", "log10_rate_constant_per_s": {"rev-vdW-DF2": [5.5, 7.0, 8.1], "r²SCAN+rVV10": [5.1, 6.7, 7.9], "optB88-vdW": [5.9, 7.3, 8.4], "RPBE": [6.4, 7.8, 8.7], "range": [1.3, 1.1, 0.8], "range_without_RPBE": [0.8, 0.6, 0.5]}}, "from_the_gas": {"about": "Of an ideal gas that is trapped at every collision, and then either leaves or takes this step, on 15 sites a nm². It assumes a free way to where the path begins, which may be a ready hole in the layer, so the real chance may be orders of magnitude lower, as by the entrance's factor.", "collisions_per_site_and_s_at_10_Pa": [57000.0, 52000.0, 48000.0], "log10_chance_per_collision_if_the_way_in_is_free": {"rev-vdW-DF2": [-0.1, -0.1, -0.2], "r²SCAN+rVV10": [0.0, 0.0, 0.0], "optB88-vdW": [-0.4, -0.5, -0.5], "RPBE": [-2.2, -2.0, -1.9], "range": [2.2, 2.0, 1.9], "range_without_RPBE": [0.4, 0.5, 0.5]}}}, "in_rev-vdW-DF2": {"apart": {"H2*": "H to 1 Ru (×2)", "H*": "H to 3 Ru"}, "along_the_path": {"before": {"eV_against_the_top_on_the_structures_mesh": -0.01, "parting_H1–H2_Å": 0.94, "bonded": "H to 1 Ru (×2)"}, "top": {"eV_against_the_top_on_the_structures_mesh": 0.0, "parting_H1–H2_Å": 1.05, "bonded": "H to 1 Ru (×2)"}, "after": {"eV_against_the_top_on_the_structures_mesh": -0.52, "parting_H1–H2_Å": 2.98, "bonded": "H to 3 Ru (×2)"}}, "at_the_top": {"bonds_to_the_slab_Å": {"H1–Ru(s)": [1.68], "H2–Ru(s)": [1.68]}, "bader_charge_e": -0.11, "bader_charges_e": {"H1": -0.04, "H2": -0.07}, "work_function_eV": {"the_layer_alone": 3.67, "with_it": 3.67}, "wavenumbers_cm-1": "384i 309 341 511 1886 1921", "to_the_nearest_spectators_Å": ["H2–H(l) 2.14", "H1–H(l) 2.26", "H2–H(l) 2.39"], "structure_Å": "H1 0.00 0.00 1.34; H2 -0.96 -0.37 1.53; Ru(s) -0.82 -0.12 -0.12; H(l) -0.06 -1.51 3.10; H(l) 1.87 -0.30 2.57; H(l) -1.14 1.85 2.40"}}, "notes": ["Some of the clean face's values are from a cell of another width."], "doubts": ["Some of these results are doubtful; see the notes after them."], "notes_on_the_results": {"doubts": ["In rev-vdW-DF2 3 of 5 starts of H2* didn't stay as they were. The lowest of those became 2 H*, 0.68 eV below the given state, which may be short-lived.", "On PET-MAD 9 of 40 starts of H2* on the clean face broke up, so it may split as it lands. Its state is only the lowest that stayed whole."]}, "run_times": ["a search for a fragment's layers with the learned potential PET-MAD (226 atoms): 4,389 s on 16 vCPUs (AMD EPYC).", "anneals by molecular dynamics, and relaxations with a learned potential, and not DFT (156 atoms): 50 s on one shared H100.", "relaxations with a learned potential, and not DFT (156 atoms): 2 s on one shared H100.", "rev-vdW-DF2 relaxation of a slab in our DFT code, 4 runs (156 atoms): 300 to 395 s each on 16 vCPUs (AMD EPYC).", "rev-vdW-DF2 single point on a slab in our DFT code, with a search for lower electronic states, 3 runs (156 to 158 atoms): 81 to 1,032 s each on 16 vCPUs (AMD EPYC, Intel Xeon).", "a search for a fragment's poses with the learned potential PET-MAD (102 atoms): 235 s on 16 vCPUs (AMD EPYC).", "a search for a step's saddles with the learned potential PET-MAD, 2 runs (102 to 158 atoms): 951 to 2,383 s each on 16 vCPUs (AMD EPYC).", "a search for a fragment's poses among spectators with the learned potential PET-MAD (158 atoms): 1,107 s on 16 vCPUs (Intel Xeon).", "rev-vdW-DF2 search for a saddle and its ends in our DFT code, with the learned potential PET-MAD choosing the steps (158 atoms): 2,609 s on 16 vCPUs (AMD EPYC).", "r²SCAN+rVV10 single point on a slab in our DFT code, with a search for lower electronic states, 2 runs (156 to 158 atoms): 338 to 397 s each on 16 vCPUs (AMD EPYC).", "optB88-vdW single point on a slab in our DFT code, with a search for lower electronic states, 2 runs (156 to 158 atoms): 117 to 322 s each on 16 vCPUs (AMD EPYC, Intel Xeon).", "RPBE single point on a slab in our DFT code, with a search for lower electronic states, 2 runs (156 to 158 atoms): 87 to 96 s each on 16 vCPUs (AMD EPYC).", "rev-vdW-DF2 force constants of an adsorbate by finite differences in our DFT code (158 atoms): 450 s on 16 vCPUs (AMD EPYC)."]}